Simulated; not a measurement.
{"series": "Nb adatoms on faces of Pt", "what_changes": "the face", "about": "These values are gathered from the members' own records, and the series may have further members that aren't given here. A pair of members is compared in the methods that have both. The methods disagree on it if two put it in opposite orders, each by more than any stated margin, and it's otherwise too close to tell if one is within that margin. Signs are counted likewise. A percentage is null where the mean size is within the margin. Agreement between methods doesn't show that they're right.", "quantities": [{"quantity": "barrier for hopping, in the easiest direction, in eV", "methods_and_checks": ["Plane-wave PAW in the DFT code. Sites and paths were searched on a learned potential that was corrected to each member's first method, and were converged in every semilocal one, while any hybrid's values are single points. A barrier for hopping is the highest saddle on the lowest route that was found from the adatom's lowest site to a copy of it, less that site's energy. On flat faces, mostly of metals, r²SCAN+rVV10's barriers have a median error of 26% against 87 measurements, which misses our mark of 20%."], "members": [{"member": "Pt(100)", "note": "Its own record lists a doubt, and the adatom is only metastable on the surface. A rearranged structure has an adsorption energy of -9.02 eV in r²SCAN+rVV10.", "r²SCAN+rVV10": 1.901, "PBEsol": 1.826, "RPBE": 1.751}, {"member": "Pt(111)", "note": "Its own record lists a doubt.", "r²SCAN+rVV10": 0.267, "PBEsol": 0.264, "RPBE": 0.246}], "agreement": {"margin": 0.02, "all methods": {"on_each_member's_sign": {"agree": 2, "disagree": 0}, "on_each_pair's_order": {"agree": 1, "disagree": 0}}, "PBEsol against r²SCAN+rVV10": {"on_each_member's_sign": {"agree": 2, "disagree": 0}, "on_each_pair's_order": {"agree": 1, "disagree": 0}, "mean_difference": -0.039, "mean_absolute_difference_as_percent_of_the_mean_size": 3.6, "mean_absolute_difference_in_changes_between_members_as_percent_of_their_mean_size": 4.4}, "RPBE against r²SCAN+rVV10": {"on_each_member's_sign": {"agree": 2, "disagree": 0}, "on_each_pair's_order": {"agree": 1, "disagree": 0}, "mean_difference": -0.0855, "mean_absolute_difference_as_percent_of_the_mean_size": 7.9, "mean_absolute_difference_in_changes_between_members_as_percent_of_their_mean_size": 7.9}}}, {"quantity": "adsorption energy, in eV", "methods_and_checks": ["Plane-wave PAW in the DFT code. Sites and paths were searched on a learned potential that was corrected to each member's first method, and were converged in every semilocal one, while any hybrid's values are single points. An adsorption energy is from the clean slab and the free atom, and is negative where the atom binds. Against 26 measured adsorption energies of metal atoms, nearly all on metals, r²SCAN+rVV10's median error is 26% (0.53 eV; always guessing the measured median gives 15%), and it binds too strongly in 21. That misses our mark of 10%."], "members": [{"member": "Pt(100)", "note": "Its own record lists a doubt, and the adatom is only metastable on the surface. A rearranged structure has an adsorption energy of -9.02 eV in r²SCAN+rVV10.", "r²SCAN+rVV10": -8.383, "PBEsol": -9.024, "RPBE": -7.678}, {"member": "Pt(111)", "note": "Its own record lists a doubt.", "r²SCAN+rVV10": -7.006, "PBEsol": -7.635, "RPBE": -6.525}], "agreement": {"margin": 0.02, "all methods": {"on_each_member's_sign": {"agree": 2, "disagree": 0}, "on_each_pair's_order": {"agree": 1, "disagree": 0}}, "PBEsol against r²SCAN+rVV10": {"on_each_member's_sign": {"agree": 2, "disagree": 0}, "on_each_pair's_order": {"agree": 1, "disagree": 0}, "mean_difference": -0.635, "mean_absolute_difference_as_percent_of_the_mean_size": 8.3, "mean_absolute_difference_in_changes_between_members_as_percent_of_their_mean_size": 0.9}, "RPBE against r²SCAN+rVV10": {"on_each_member's_sign": {"agree": 2, "disagree": 0}, "on_each_pair's_order": {"agree": 1, "disagree": 0}, "mean_difference": 0.593, "mean_absolute_difference_as_percent_of_the_mean_size": 7.7, "mean_absolute_difference_in_changes_between_members_as_percent_of_their_mean_size": 16.3}}}]}